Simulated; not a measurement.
{"formula": "Cu2FeGeS4", "space_group": "I-42m", "property": "lattice thermal conductivity", "of": {"temperature_K": 300}, "method": {"name": "the phonons' Boltzmann equation with three-phonon, four-phonon and isotope scattering but none by spins, and wave-like tunnelling between branches, on forces from r²SCAN", "program": "The DFT code, phono3py 4.13 and FourPhonon 1.3, with our own scripts for the force constants", "known_error": "In our test of r²SCAN near 300 K on 44 crystals that are bonded in three dimensions, it lay typically 13% above single crystals' measured values and 50% above polycrystals', and one in ten was off by a factor of 2. None of those was a metal or a magnet, or held hydrogen."}, "notes": ["The conductivity is a mean over directions, for the perfect lattice as it is at 0 K, whether or not that survives to this temperature.", "The force constants were fitted to the forces in 68 randomly displaced supercells, with Born charges found by perturbation theory with PBEsol+U, on the crystal as relaxed in that, with a U of 3.5 eV on Fe.", "The strongest bonds set the cubic forces' share, which says little of a loosely held atom.", "The carriers' medians are weighted by the heat that each mode carries, and that of the free path needn't be the product of the other two. These medians follow whichever modes still carry the heat, so more scattering can raise them.", "Branches are counted from the lowest at each wavevector.", "The phonons' mesh has 1,210 wavevectors, and a listed mode's share of the heat is that of all its equivalent wavevectors together. The modes nearest Γ also stand for the longer waves that the mesh misses, so their shares, and those of the lowest frequencies, depend on the mesh.", "Tunnelling between branches is in the conductivity, and is left out of the shares of the heat and of the medians.", "The grains' walls are taken to scatter every phonon. The values by axis within one grain have the bulk crystal's tunnelling.", "The heat capacity and the diffusivity too are the vibrations' alone.", "Wavevectors q are in the reciprocal axes of the conventional cell.", "The remaining notes are on the crystal's structure and ground state.", "r²SCAN can choose the wrong magnetic order, or give one to a crystal that really has none."], "caution": "The crystal's structure or ground state is in some doubt; see the notes after the results.", "structure": {"cell": {"a": 5.313, "c": 10.437}, "sites": [["Cu", "4d", 0, 0.5, 0.25], ["Fe", "2a", 0, 0, 0], ["Ge", "2b", 0, 0, 0.5], ["S", "8i", 0.2452, 0.2452, 0.3741]], "relaxed_in": "r²SCAN", "starting_structure": "a measured one from the Crystallography Open Database"}, "values": {"conductivity_W_per_m_K": 9.3, "conductivity_by_axis_W_per_m_K": {"a": 9.4, "b": 9.4, "c": 9.1}, "isotopically_pure_conductivity_W_per_m_K": 9.4, "conductivity_in_100_nm_grains_W_per_m_K": 3.9, "conductivity_by_axis_within_one_100_nm_grain_W_per_m_K": {"a": 4.1, "b": 4.1, "c": 3.6}, "frequency_below_which_heat_is_carried_in_100_nm_grains_cm-1": {"50%": 56, "90%": 123}, "percent_of_heat_by_the_lowest_three_branches_in_100_nm_grains": 79, "lattice_thermal_diffusivity_mm2_per_s": 4.6, "isochoric_heat_capacity_MJ_per_m3_K": 2.03, "heat_carriers": {"median_free_path_nm": 170, "median_speed_km_per_s": 2.7, "median_lifetime_ps": 59, "percent_of_heat_capacity_that_carries_half_the_heat": 0.53}, "frequency_below_which_heat_is_carried_cm-1": {"50%": 42, "90%": 75}, "percent_of_heat_by_frequency_cm-1": {"0 to 20": 12, "20 to 40": 36, "40 to 60": 32, "60 to 80": 11, "80 to 100": 3, "100 to 120": 2, "over 120": 4}, "percent_of_heat_by_branch": {"1": 36, "2": 31, "3": 24, "4": 1, "5": 1, "6": 1, "7 to 24": 6}, "modes_that_carry_the_most_heat": [{"branch": 3, "at": "q = (1/11, 0, 0)", "equivalent_wavevectors": 4, "frequency_cm-1": 29, "speed_km_per_s": 5.0, "lifetime_ps": 150, "percent_of_heat": 6.4}, {"branch": 3, "at": "q = (1/11, 0, 1/5)", "equivalent_wavevectors": 8, "frequency_cm-1": 47, "speed_km_per_s": 5.2, "lifetime_ps": 54, "percent_of_heat": 4.7}, {"branch": 2, "at": "q = (1/11, 0, 0)", "equivalent_wavevectors": 4, "frequency_cm-1": 20, "speed_km_per_s": 3.3, "lifetime_ps": 220, "percent_of_heat": 4.2}, {"branch": 1, "at": "q = (1/11, 0, 1/5)", "equivalent_wavevectors": 8, "frequency_cm-1": 19, "speed_km_per_s": 2.2, "lifetime_ps": 190, "percent_of_heat": 3.2}, {"branch": 2, "at": "q = (1/11, 0, 1/5)", "equivalent_wavevectors": 8, "frequency_cm-1": 29, "speed_km_per_s": 3.2, "lifetime_ps": 92, "percent_of_heat": 3.1}, {"branch": 1, "at": "q = (1/11, 0, 0)", "equivalent_wavevectors": 4, "frequency_cm-1": 18, "speed_km_per_s": 3.1, "lifetime_ps": 170, "percent_of_heat": 3.0}, {"branch": 3, "at": "q = (1/11, 1/11, 0)", "equivalent_wavevectors": 4, "frequency_cm-1": 45, "speed_km_per_s": 5.2, "lifetime_ps": 68, "percent_of_heat": 2.9}, {"branch": 3, "at": "q = (0, 0, 1/5)", "equivalent_wavevectors": 2, "frequency_cm-1": 32, "speed_km_per_s": 5.0, "lifetime_ps": 110, "percent_of_heat": 2.9}], "heat_capacity_weighted_anharmonic_linewidth_percent_of_frequency": 2.3, "cubic_forces_at_classical_thermal_displacements_percent_of_harmonic": 21, "four_phonon_percent_of_heat_carrying_phonons_scattering": 14, "tunnelling_percent_of_conductivity": 2}, "ground_state": {"method": "r²SCAN", "program": "dft", "energy_above_hull_meV_per_atom": 0, "magnetic_order": "antiferromagnetic"}, "notes_on_the_results": {"notes": ["The forces are those of the antiferromagnetic state that was calculated, at 0 K. Its spins then have less symmetry than the crystal, so the fit averages the force constants over their domains, and misses the harmonic forces by 1.0%. Heat that the spins carry is left out, and so is their scattering of phonons. That scattering would lower the lattice's part, above all where the spins are disordered. In our test at 300 K, MnF₂, MnO and MnTe, and NiO and Fe₂O₃ with a U, came out at 0.7 to 1.4 times their measured conductivities, but Cr₂O₃ at 3.4 times.", "The conductivity would be 17% higher without four-phonon scattering, and unchanged in the relaxation-time approximation.", "Our own correction for the longest sound waves, which phono3py's mesh samples poorly, gives 16% of the conductivity.", "Tunnelling isn't calculated again for the mean values without four-phonon scattering, with one isotope of each element and in grains, but is held at 0.15 W/(m K).", "By the fitted force constants, the lowest optical mode at Γ is 92 cm⁻¹, moving the atoms mostly along c, with 90% of its kinetic energy on Cu and 10% on S; and the lowest mode of the waves that double the cell, at q = (1/2, 1/2, 0), is 65 cm⁻¹, moving the atoms mostly perpendicular to c, with 78% of its kinetic energy on Cu and 22% on S.", "A separate calculation of its harmonic spectrum, by frozen waves, found no imaginary mode at its own wavevectors.", "The remaining notes are on the crystal's structure and ground state.", "Without a U, the gap in r²SCAN of a compound with moments on an open d shell can be several times too narrow."]}, "run_times": {"this_property": ["Drawing of randomly displaced supercells: 1 s on 4 vCPUs (Intel Xeon).", "r²SCAN single point, 72 runs (spin-polarised): from 19 s (48 atoms, 6 k-points) to 2.2 min (80 atoms, 2×2×2 k-mesh) on 16 vCPUs (AMD EPYC), summing to 62 min.", "PBEsol+U single point, 4 runs (16 atoms, spin-polarised): from 15 s to 22 s (both of those: 30 k-points) on 4 vCPUs (AMD EPYC), summing to 67 s.", "PBEsol+U single point, 2 runs (16 atoms, spin-polarised): 22 s (144 k-points) and 31 s (160 k-points) on 16 vCPUs (AMD EPYC).", "PBEsol+U search for the lowest filling of the orbitals, 2 runs (16 atoms, spin-polarised, light settings): 15 s (12 k-points) and 25 s (15 k-points) on 4 vCPUs (AMD EPYC).", "PBEsol+U relaxation (16 atoms, 64 k-points, spin-polarised, 5 steps): 31 s on 16 vCPUs (AMD EPYC).", "PBEsol+U single point with band energies, 2 runs (16 atoms, 144 k-points, spin-polarised): 32 s (bands at 20 k-points) and 59 s (bands at 142 k-points) on 16 vCPUs (AMD EPYC).", "PBEsol+U DFPT permittivity and Born charges with their ground state (16 atoms, 100 k-points, 240-point k-mesh for the field's response in a reduced basis, spin-polarised): 7.2 min on 32 vCPUs (AMD EPYC).", "phono3py and FourPhonon, phonon Boltzmann transport with three-phonon scattering and randomly sampled four-phonon processes, after a fit of force constants to given forces (8 atoms, 1,210 three-phonon q-points): 2.6 min on 16 vCPUs (AMD EPYC).", "Together these used 22 vCPU-hours."]}}